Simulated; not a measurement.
{"formula": "Rb2TeBr6", "space_group": "Fm-3m", "property": "the gap in a hybrid that is tuned to an exact condition in this crystal", "method": {"name": "an optimally tuned hybrid, starting from the crystal as relaxed in r²SCAN+rVV10", "program": "Our DFT code; Quantum ESPRESSO 7.5 and the patched development version 8.0dev_s227 for the tuning; Wannier90 4.0.3", "run_in": "an optimally tuned hybrid with spin–orbit coupling", "in_general": "It is a PBE-based variant of Wing et al.'s hybrid (arXiv:2012.03278). Exact exchange has a share 1/ε∞ at long range. At short range it is tuned until removing an electron from a valence Wannier function costs its level's depth. Elements beyond Ni bring spin–orbit coupling. On 16 simple solids' measured cells, ours missed measured gaps by 0.13 eV on average, 0.4 at worst, allowing for omitted zero-point motion. Quantum ESPRESSO gives the energies, Wannier90 the function, pydefect the images' term and our DFT code the bands. Our own scripts find the share and the function's level and spread, and take spin–orbit coupling and off-mesh edges from a simpler hybrid.", "caveats": ["With r²SCAN's permittivity in place of a hybrid's, this version's gaps lay 0.1 eV under the published method's on average in 16 solids, and 0.3 eV under at most."]}, "notes": ["The crystal as relaxed in r²SCAN+rVV10 was calculated, with no atom moved, in a hybrid based on PBE whose share of exact exchange changes smoothly with the distance between electrons, from one value to another, and is half-way at 1.3 Å. That distance, set by a range parameter of 0.2 per bohr, is held fixed. Quantum ESPRESSO and Wannier90 tuned the share, and our DFT code gave the bands."], "structure": {"cell": {"a": 10.701}, "sites": [["Rb", "8c", 0.25, 0.25, 0.25], ["Te", "4a", 0, 0, 0], ["Br", "24e", 0.2528, 0, 0]], "relaxed_in": "r²SCAN+rVV10", "starting_structure": "a calculated one from the Materials Project"}, "values": {"band_gap_by_the_optimally_tuned_hybrid_in_eV": 3.15, "excess_of_the_least_direct_gap_over_the_band_gap_by_the_optimally_tuned_hybrid_in_eV": 0.34, "tuned_share_of_exact_exchange_at_short_range_in_%": 38.8, "spread_of_the_Wannier_function_that_it's_tuned_on_in_Å²": 8.67}, "notes_on_the_results": {"notes": ["At long range the share is 25.0%, the inverse of the electronic permittivity, which by perturbation theory in r²SCAN is 3.99.", "The share at short range was tuned on a Wannier function of the topmost isolated valence bands (15 per formula unit). Of the functions nearest to Te, which make up 86% of the levels near the valence top, it had the highest mean level in a first trial. Its centre is at Te, and its spread is 8.67 Å².", "In exact theory, taking an electron out of the highest filled level costs just that level's depth. A solid's bands are too spread out to show whether a hybrid obeys this, so it is asked of the function. In a cell of 36 atoms, with 0.48 eV added for the hole's periodic images, taking the electron out cost 0.13 eV more than the depth at a share of 30%, and 0.14 eV less than the depth at a share of 48%. A straight line through those gives the tuned share, 38.8%. An error of a tenth in the images' term would move that by 3.2 points.", "Band gap in the tuned hybrid, with spin–orbit coupling: 3.15 eV, indirect, from X to L. The least direct gap is 3.49 eV, at L. Without the coupling the band gap is 3.25 eV."]}, "run_times": {"this_calculation": ["Our DFT code, r²SCAN DFPT permittivity and Born charges with their ground state (9 atoms, 4×4×4 k-mesh, further k-points of its own for the field's response): 22 s on 4 vCPUs (Intel Xeon).", "pydefect, image-charge correction: 1 s on 4 vCPUs (AMD EPYC).", "Our DFT code, PBE-based global hybrid single point with band energies (9 atoms, 3×3×3 k-mesh, bands at 3 k-points): 19 s on 16 vCPUs (AMD EPYC).", "Our DFT code, range-separated hybrid single point (9 atoms, 3×3×3 k-mesh): 14 s on 16 vCPUs (Intel Xeon).", "Our DFT code, r²SCAN+SOC single point with band energies (9 atoms, 3×3×3 k-mesh, with a search for the band edges over many further k-points): 16 s on 16 vCPUs (AMD EPYC).", "Our DFT code, PBE-based global hybrid+SOC single point with band energies (9 atoms, 3×3×3 k-mesh, bands at 3 k-points): 92 s on 16 vCPUs (AMD EPYC)."]}}